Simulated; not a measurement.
{"formula": "InAs3O9", "space_group": "Cc", "property": "spin–orbit splittings at the band edges", "method": {"name": "r²SCAN with spin–orbit coupling", "program": "dft", "known_error": "In our tests on 11 semiconductors with no atom heavier than tellurium, r²SCAN's split-off energies were typically 5% under the measured ones (in Carrier and Wei, arXiv:cond-mat/0403409), while its gaps are usually too narrow, and its spin splittings have had only one test against measurement (Sakano et al., arXiv:1205.3005)."}, "notes": ["The bands, and so the gap, were made self-consistent with spin–orbit coupling, with no atom moved.", "The remaining notes are on the crystal's structure and ground state.", "The gap in r²SCAN is typically 20 to 30% too narrow, by our tests."], "structure": {"cell": {"a": 14.085, "b": 6.863, "c": 10.037, "beta": 128.02}, "sites": [["In", "4a", 0, 0.2338, 0], ["As", "4a", 0.1374, 0.4209, 0.8239], ["As", "4a", 0.2591, 0.0596, 0.7786], ["As", "4a", 0.3616, 0.393, 0.6772], ["O", "4a", 0.0302, 0.3335, 0.8267], ["O", "4a", 0.0985, 0.4853, 0.1458], ["O", "4a", 0.1301, -0.0002, 0.0969], ["O", "4a", 0.2202, 0.4024, 0.4793], ["O", "4a", 0.2457, 0.2408, 0.8896], ["O", "4a", 0.3417, 0.1062, 0.423], ["O", "4a", 0.3522, 0.161, 0.7378], ["O", "4a", 0.3628, 0.4449, 0.2987], ["O", "4a", 0.4773, 0.3903, 0.6751]], "relaxed_in": "r²SCAN", "starting_structure": "a calculated one from the Alexandria database"}, "values": {"r²SCAN_gap_without_the_coupling_eV": 3.35, "r²SCAN_gap_with_the_coupling_eV": 3.35, "valence_top_at": "Γ", "conduction_bottom_at": "Γ", "valence_spin_splitting_meV": 0, "valence_spin_splitting_coefficient_α_eV_Å": "under 0.05", "conduction_spin_splitting_meV": 0, "conduction_spin_splitting_coefficient_α_eV_Å": "under 0.05"}, "ground_state": {"method": "r²SCAN", "program": "dft", "energy_above_hull_meV_per_atom": 22, "magnetic_order": "none"}, "notes_on_the_results": {"notes": ["Without the coupling, neither edge is a threefold level that lies clear of the other bands, so no split-off energy is given.", "Spins at the valence edge: the band's two branches lie within 1 meV of each other. Near Γ they have no splitting that is linear in k, or one with a coefficient under 0.05 eV Å. The fit gives about 0.008, which is too small to be resolved here.", "Spins at the conduction edge: the band's two branches lie within 1 meV of each other. Near Γ they have no splitting that is linear in k, or one with a coefficient under 0.05 eV Å."]}, "run_times": {"this_property": ["r²SCAN+SOC single point with band energies (26 atoms, 30 k-points, with a search for the band edges over many further k-points): 1.7 min on 16 vCPUs (AMD EPYC)."]}}